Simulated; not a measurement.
{"formula": "Zn2GaO2N", "space_group": "Cmc2_1", "property": "spin–orbit splittings at the band edges", "method": {"name": "r²SCAN with spin–orbit coupling", "program": "dft", "known_error": "In our tests on 11 semiconductors with no atom heavier than tellurium, r²SCAN's split-off energies were typically 5% under the measured ones (in Carrier and Wei, arXiv:cond-mat/0403409), while its gaps are usually too narrow, and its spin splittings have had only one test against measurement (Sakano et al., arXiv:1205.3005)."}, "notes": ["The bands, and so the gap, were made self-consistent with spin–orbit coupling, with no atom moved.", "The remaining notes are on the crystal's structure and ground state.", "The gap of an oxide of Zn, Cd, In or tetravalent Sn in r²SCAN is often half the real one."], "caution": "Some of these results are doubtful; see the notes after them.", "structure": {"cell": {"a": 9.607, "b": 5.591, "c": 5.229}, "sites": [["Zn", "8b", 0.1614, 0.1707, 0], ["Ga", "4a", 0, 0.3443, 0.494], ["O", "8b", 0.1602, 0.1729, 0.6117], ["N", "4a", 0, 0.3433, 0.133]], "relaxed_in": "r²SCAN", "starting_structure": "a calculated one from the Alexandria database"}, "values": {"r²SCAN_gap_without_the_coupling_eV": 1.57, "r²SCAN_gap_with_the_coupling_eV": 1.57, "valence_top_at": "Γ", "conduction_bottom_at": "Γ", "valence_spin_splitting_meV": 1, "valence_spin_splitting_coefficient_α_eV_Å": 0.09, "conduction_spin_splitting_meV": 0, "conduction_spin_splitting_coefficient_α_eV_Å": "under 0.05"}, "ground_state": {"method": "r²SCAN", "program": "dft", "energy_above_hull_meV_per_atom": 18, "magnetic_order": "none"}, "notes_on_the_results": {"notes": ["r²SCAN's gap with the coupling, 1.57 eV, is well under HSE06's with spin–orbit coupling, 2.64, which can make the spin splittings many times too large.", "Without the coupling, the valence edge at Γ has three levels within 88 meV. With it, the second pair of levels there lies 26 meV lower than the first, and the third 93 meV lower. The closest fit to one threefold level has a split-off energy of 23 meV. That doesn't count as a value, since unrelated levels can fit so small an energy by chance.", "Without the coupling, the conduction edge isn't a threefold level that lies clear of the other bands, so it gets no split-off energy.", "Spins at the valence edge: the band's two branches lie within 1 meV of each other. Near Γ they part by 2αk, with a linear coefficient α of 0.09 eV Å along [0 1 0] and next to nothing across it. The spins keep mostly to one axis, along [1 0 0]. Their component along it makes up 100% of their squared length, with each direction of k weighted by its splitting squared.", "Spins at the conduction edge: the band's two branches lie within 1 meV of each other. Near Γ they have no splitting that is linear in k, or one with a coefficient under 0.05 eV Å."]}, "run_times": {"this_property": ["r²SCAN+SOC single point with band energies (12 atoms, 72 k-points, with a search for the band edges): 1.9 min on 16 vCPUs (AMD EPYC)."]}}